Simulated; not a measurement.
{"formula": "K3U2NpO9", "space_group": "P-3m1", "property": "magnetic ground state among collinear orders", "method": {"name": "r²SCAN+U (U = 1 eV on uranium and 1 eV on Np)", "program": "dft", "known_error": "Our tests don't give its error for the magnetic order of a compound of Np or Pu, and it can choose the wrong order, or give one to a crystal that really has none."}, "notes": ["The moments are spins alone, and a site's is that within a sphere whose radius is about 0.4 of its atom's shortest bond.", "The values with spin–orbit coupling rest on a further run, with no atom moved and the spins started along c. All the others leave it out. A small change in an actinide's spin doesn't show that the coupling matters little.", "The moments on uranium and neptunium are the spins alone, without the orbital moment, which opposes the spin and is usually as large or larger. The real moments on uranium and neptunium, and their order, may be quite different, or they may vanish.", "In our tests on UO₂, CeO₂ and CeF₃, the gap in r²SCAN+U was about 1 to 3 eV too narrow (against the measured gaps in Chen and Kaltsoyannis, J. Phys. Chem. C 126, 11426, 2022; Lukens et al., Chemical Science, 2023; and Itoh et al., Journal of Luminescence, 2009).", "With spin–orbit coupling a gap in r²SCAN+U is usually too narrow, so it needn't be nearer the real one than the gap without."], "caution": "Some of these results are doubtful; see the notes after them.", "structure": {"cell": {"a": 6.071, "c": 7.47}, "sites": [["K", "1a", 0, 0, 0], ["K", "2d", "1/3", "2/3", 0.3333], ["U", "2d", "1/3", "2/3", 0.8329], ["Np", "1b", 0, 0, 0.5], ["O", "3e", 0.5, 0, 0], ["O", "6i", 0.1657, 0.8343, 0.6673]], "relaxed_in": "r²SCAN+U (U = 1 eV on uranium and 1 eV on Np)", "starting_structure": "a calculated one from the Alexandria database"}, "values": {"magnetic_order": "antiferromagnetic", "kind_of_order_is_decided_in_this_method": true, "net_moment_μB_per_formula_unit": 0.0, "site_moments_μB": {"U": [0.93, -0.93], "Np": [1.88, -1.88]}, "with_spin_orbit": {"sizes_of_spin_moments_μB": {"U": 0.86, "Np": 1.76}}, "without_it_on_the_same_k_points": {"sizes_of_spin_moments_μB": {"U": 0.93, "Np": 1.88}}, "list_of_orders": [{"order": "the ground state's order (spins opposed in all of the Np–U pairs at 4.30 Å and all of the U–U pairs at 4.30 Å)", "energy_meV_per_magnetic_atom": -17.0}, {"order": "Np opposed to U (spins opposed in all of the Np–U pairs at 4.30 Å and none of the U–U pairs at 4.30 Å)", "energy_meV_per_magnetic_atom": -11.8}, {"order": "spins opposed in 2/3 of the Np–U pairs at 4.30 Å and 2/3 of the U–U pairs at 4.30 Å", "energy_meV_per_magnetic_atom": -11.3}, {"order": "parallel spins", "energy_meV_per_magnetic_atom": 0}]}, "ground_state": {"method": "r²SCAN+U", "program": "dft", "energy_above_hull_meV_per_atom": 15}, "notes_on_the_results": {"notes": ["By their coarse meshes of k-points, the list's energies can be several meV off.", "Spins are opposed in all of the Np–U pairs at 4.30 Å and in all of the U–U pairs at 4.30 Å. The spins form alternating (001) layers, 2.5 Å apart. The pairs that O bridges at over 140° are Np–O–U at 4.30 Å (179°), all opposed; and U–O–U at 4.30 Å (180°), all opposed.", "This is the lowest state found from ten collinear starts. The list's distances and energies, per U or Np atom, are from rougher runs with fewer k-points, on the structure relaxed from parallel spins. With the full k-points, and relaxed only where that promised a gain, this state lies 17.0 meV per U or Np atom below parallel spins. Relaxing this order promised next to no gain, so its structure is the one to which the parallel start relaxed. The list leaves out further states, from −10.9 up.", "The electrons with a U may settle in several states, and this is the lowest that a search found in this cell."]}}